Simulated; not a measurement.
{"formula": "Sc2BiN", "space_group": "P4/nmm", "property": "plasma frequency and Fermi velocity", "method": {"name": "r²SCAN", "program": "The DFT code and BoltzTraP2 26.3.1", "known_error": "In our tests on 28 metals, its plasma frequencies missed the measured ones by 13% in the median and were mostly too high, most of all in the magnets Fe and FeSn, at 1.7 and 2.6 times the measured."}, "notes": ["BoltzTraP2 interpolated the bands from 5566 irreducible k-points. The sums over the Fermi surface are at 300 K, without spin–orbit coupling. The plasma frequency is Drude's, unscreened. All electrons are taken to have one mean free path λ, which isn't calculated. Correlations that make electrons heavier are left out."], "caution": "The crystal's structure or ground state is in some doubt; see the notes after the results.", "values": {"plasma_frequency_eV": 1.57, "rms_fermi_velocity_1e5_m_per_s": 4.29, "resistivity_times_mean_free_path_1e-16_ohm_m2": 91.3, "lowest_plasma_frequency_eV": 1.43, "highest_plasma_frequency_eV": 1.63, "resistivity_times_mean_free_path_along_best_axis_1e-16_ohm_m2": 85.0, "resistivity_times_mean_free_path_along_worst_axis_1e-16_ohm_m2": 108}, "structure": {"origin_choice": 2, "cell": {"a": 4.248, "c": 8.611}, "sites": [["Sc", "2a", 0.75, 0.25, 0], ["Sc", "2c", 0.25, 0.25, 0.3071], ["Bi", "2c", 0.25, 0.25, 0.6756], ["N", "2c", 0.25, 0.25, 0.0686]], "relaxed_in": "r²SCAN", "starting_structure": "a calculated one from the Alexandria database"}, "ground_state": {"method": "r²SCAN", "program": "dft", "energy_above_hull_meV_per_atom": 76, "magnetic_order": "none"}, "notes_on_the_results": {"notes": ["The plasma frequency is 1.63 eV in the ab plane and 1.43 along c, with a root mean square of 1.57. On their own k-mesh, these sums have 0.099 states per eV and atom at the Fermi level.", "The resistivity times λ is 85.0 × 10⁻¹⁶ Ω m² in the ab plane and 108 along c, with a harmonic mean of 91.3.", "The remaining notes are on the crystal's structure and ground state.", "The ground state's bands, in r²SCAN, touch or overlap only slightly, and that functional can close a real gap."]}, "run_times": {"this_property": ["r²SCAN single point with band energies, 2 runs (8 atoms, 294 k-points): 11 s (bands at 135 k-points) and 13 s (bands at 60 k-points) on 4 vCPUs (AMD EPYC).", "r²SCAN single point with band energies, 11 runs (8 atoms, 294 k-points): from 8 s (bands at 320 k-points) to 28 s (bands at 1,855 k-points) on 16 vCPUs (AMD EPYC), summing to 2.7 min.", "BoltzTraP2, band interpolation and Boltzmann transport, 5 runs (8 atoms, 6 bands): from 4 s (60 irreducible k-points) to 32 s (2,048 irreducible k-points) on 4 vCPUs (AMD EPYC), summing to 54 s.", "BoltzTraP2, band interpolation and Boltzmann transport (8 atoms, 6 bands, 5,566 irreducible k-points): 2.4 min on 32 vCPUs (AMD EPYC).", "Together these used 2.1 vCPU-hours."]}}